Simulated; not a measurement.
{"formula": "Na3MnNp2Te6", "space_group": "C2/m", "property": "electric field gradients and quadrupole couplings", "method": {"name": "r²SCAN+rVV10", "program": "dft", "known_error": "In our tests on 74 crystals, none a known magnet or with a U, 83 quadrupole couplings lay typically 10% from the measured ones, but small ones can be far off, and in four salts with nearly degenerate d orbitals Fe's Mössbauer splittings were mostly 1.6 to 3 times too large."}, "notes": ["The gradients are for atoms at rest. Vzz is the tensor's principal value of largest size. A coupling is the size of eQVzz/h, for the isotope's tabulated quadrupole moment Q (Stone, IAEA, INDC(NDS)-0833, 2021). A site's number counts its element's sites in the structure's order.", "Spin–orbit coupling is left out, which can move the gradients at and beside Np and Te. In our tests it moved some heavy elements' by next to nothing, and Bi's in Bi₂Se₃ by over half.", "The gradients are those of the magnetic state, whose order, uneven filling of the orbitals or slight distortion can give a site a gradient or an asymmetry that the structure's symmetry forbids. Where it makes a site's atoms differ, the largest is given. An NQR line leaves out the hyperfine field of that order, which would split it.", "The remaining notes are on the crystal's structure and ground state.", "A partly filled 5f shell has several states in r²SCAN, and a calculation can end in one that is up to 0.1 eV per atom above the lowest, with another gap and another ranking of the magnetic orders. In our tests, r²SCAN's volumes for metals with moments on uranium, plutonium or americium ran from 6% too small to 15% too large.", "The ground state's moments on neptunium are the spins alone, without the orbital moments that spin–orbit coupling brings. The real moments on neptunium, and their order, may be quite different, and in many such metals they vanish.", "r²SCAN+rVV10 can give a metal moments that are too large, or that the real one lacks, and can choose the wrong order."], "caution": "Some of these results are doubtful; see the notes after them.", "values": {"sites": {"Na1": {"Vzz_1e21_V_per_m2": 0.26, "asymmetry": 0.6, "Vzz_axis": "towards a neighbouring Te", "isotope": "23Na", "quadrupole_coupling_size_MHz": 0.655, "highest_NQR_line_MHz": 0.347}, "Na2": {"Vzz_1e21_V_per_m2": -0.17, "asymmetry": 0.31, "Vzz_axis": "at 24° to its shortest bond (to Te)", "isotope": "23Na", "quadrupole_coupling_size_MHz": 0.432, "highest_NQR_line_MHz": 0.22}, "Mn": {"Vzz_1e21_V_per_m2": 0.09, "asymmetry": 0.41, "isotope": "55Mn", "quadrupole_coupling_size_MHz": 0.753, "highest_NQR_line_MHz": 0.219}, "Np": {"Vzz_1e21_V_per_m2": null}, "Te1": {"Vzz_1e21_V_per_m2": 11.1, "asymmetry": 0.27}, "Te2": {"Vzz_1e21_V_per_m2": 10.3, "asymmetry": 0.25}}}, "structure": {"cell": {"a": 7.588, "b": 13.172, "c": 7.811, "beta": 108.98}, "sites": [["Na", "2a", 0, 0, 0], ["Na", "4g", 0, 0.3287, 0], ["Mn", "2d", 0, 0.5, 0.5], ["Np", "4h", 0, 0.166, 0.5], ["Te", "4i", 0.2589, 0, 0.7322], ["Te", "8j", 0.2366, 0.3401, 0.7316]], "relaxed_in": "r²SCAN+rVV10", "starting_structure": "a calculated one from the Alexandria database"}, "ground_state": {"method": "r²SCAN+rVV10", "program": "dft", "energy_above_hull_meV_per_atom": 28, "magnetic_order": "ferromagnetic", "kind_of_order_is_decided_in_this_method": false}, "notes_on_the_results": {"notes": ["In 10²¹ V/m², Vzz comes out as +8.24 (asymmetry 0.05) at Np. That isn't given as a value, since the f shell may be partly filled, and this calculation can't be relied on for which of its orbitals are filled.", "At Mn, Te1 and Te2, a coarser mesh of k-points may change the gradient by up to a quarter, or by 0.04 × 10²¹ V/m² where it is small.", "The remaining notes are on the crystal's structure and ground state.", "The magnetic order is undecided, since the lowest states are too close to rank with confidence.", "The ground state's Fermi level lies about 0.5 eV below a gap of about 0.7 eV, with 1 hole between them for every 12 atoms. DFT can miss strong correlation in the 5f bands of neptunium, so the real states at the Fermi level may be quite different."]}, "run_times": {"this_property": ["r²SCAN+rVV10 single point with electric field gradients, 2 runs (12 atoms, spin-polarised): 41 s (294 k-points) and 3.6 min (525 k-points) on 16 vCPUs."]}}